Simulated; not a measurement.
{"series": "dissociative adsorption, as the site changes (reaction: H₂O(g) → OH* + H*; crystal: Ge; face: (001)-2×1; cover of the other sites: none)", "what_changes": "the site", "about": "These values are gathered from the members' own records, and the series may have further members that aren't given here. A pair of members is compared in the methods that have both. The methods disagree on it if two put it in opposite orders, each by more than any stated margin, and it's otherwise too close to tell if one is within that margin. Signs are counted likewise. A percentage is null where the mean size is within the margin. Agreement between methods doesn't show that they're right.", "quantities": [{"quantity": "the barrier from the lowest earlier minimum on the surface to the saddle, in eV", "methods_and_checks": ["Plane-wave PAW DFT on slabs in the DFT code, with no zero-point terms. A learned potential proposed the structures, r²SCAN+rVV10 converged them, and any other method is a single point on those. This sort of step missed our check against measurements. Against 3 measured activation energies of hydrides' and HCl's sticking on Si(001) and Ge(001), with zero-point terms added and the lowest of our mechanisms for each, r²SCAN+rVV10 was off by 0.33 eV on average (98% of their mean size), and too low in each. On the same structures the error was 0.26 eV (77%) in HSE06-D3(BJ), 0.21 eV (62%) in rev-vdW-DF2, 0.19 eV (57%) in RPBE. An apparent activation energy of sticking is only a rough measure of the saddle's energy from the gas. RPBE has no dispersion term, so can put a state that dispersion binds, as it does a large adsorbed molecule, far too high. The methods' agreement is therefore also counted without it."], "members": [{"member": "at neighbouring atoms of two dimers in one row (bare Ge and bare Ge)", "r²SCAN+rVV10": 0.77, "HSE06-D3(BJ)": 0.96, "rev-vdW-DF2": 0.77, "RPBE": 0.86}, {"member": "at the two atoms of one dimer (bare Ge and bare Ge)", "r²SCAN+rVV10": 0.79, "HSE06-D3(BJ)": 0.94, "rev-vdW-DF2": 0.83, "RPBE": 0.91}], "agreement": {"margin": 0.03, "all methods but RPBE": {"on_each_member's_sign": {"agree": 2, "disagree": 0}, "on_each_pair's_order": {"agree": 0, "disagree": 0, "too_close_to_tell": 1}}, "all methods": {"on_each_member's_sign": {"agree": 2, "disagree": 0}, "on_each_pair's_order": {"agree": 0, "disagree": 0, "too_close_to_tell": 1}}, "HSE06-D3(BJ) against r²SCAN+rVV10": {"on_each_member's_sign": {"agree": 2, "disagree": 0}, "on_each_pair's_order": {"agree": 0, "disagree": 0, "too_close_to_tell": 1}, "mean_difference": 0.17, "mean_absolute_difference_as_percent_of_the_mean_size": 21.8, "mean_absolute_difference_in_changes_between_members_as_percent_of_their_mean_size": null}, "rev-vdW-DF2 against r²SCAN+rVV10": {"on_each_member's_sign": {"agree": 2, "disagree": 0}, "on_each_pair's_order": {"agree": 0, "disagree": 0, "too_close_to_tell": 1}, "mean_difference": 0.02, "mean_absolute_difference_as_percent_of_the_mean_size": 2.6, "mean_absolute_difference_in_changes_between_members_as_percent_of_their_mean_size": null}, "RPBE against r²SCAN+rVV10": {"on_each_member's_sign": {"agree": 2, "disagree": 0}, "on_each_pair's_order": {"agree": 0, "disagree": 0, "too_close_to_tell": 1}, "mean_difference": 0.105, "mean_absolute_difference_as_percent_of_the_mean_size": 13.5, "mean_absolute_difference_in_changes_between_members_as_percent_of_their_mean_size": null}}}, {"quantity": "the largest rise on the whole way from the reactants to the products, any desorption included, in eV", "methods_and_checks": ["Plane-wave PAW DFT on slabs in the DFT code, with no zero-point terms. A learned potential proposed the structures, r²SCAN+rVV10 converged them, and any other method is a single point on those. This sort of step missed our check against measurements. Against 3 measured activation energies of hydrides' and HCl's sticking on Si(001) and Ge(001), with zero-point terms added and the lowest of our mechanisms for each, r²SCAN+rVV10 was off by 0.33 eV on average (98% of their mean size), and too low in each. On the same structures the error was 0.26 eV (77%) in HSE06-D3(BJ), 0.21 eV (62%) in rev-vdW-DF2, 0.19 eV (57%) in RPBE. An apparent activation energy of sticking is only a rough measure of the saddle's energy from the gas. RPBE has no dispersion term, so can put a state that dispersion binds, as it does a large adsorbed molecule, far too high. The methods' agreement is therefore also counted without it."], "members": [{"member": "at neighbouring atoms of two dimers in one row (bare Ge and bare Ge)", "r²SCAN+rVV10": 0.77, "HSE06-D3(BJ)": 0.96, "rev-vdW-DF2": 0.77, "RPBE": 0.86}, {"member": "at the two atoms of one dimer (bare Ge and bare Ge)", "r²SCAN+rVV10": 0.79, "HSE06-D3(BJ)": 0.94, "rev-vdW-DF2": 0.83, "RPBE": 0.91}], "agreement": {"margin": 0.03, "all methods but RPBE": {"on_each_member's_sign": {"agree": 2, "disagree": 0}, "on_each_pair's_order": {"agree": 0, "disagree": 0, "too_close_to_tell": 1}}, "all methods": {"on_each_member's_sign": {"agree": 2, "disagree": 0}, "on_each_pair's_order": {"agree": 0, "disagree": 0, "too_close_to_tell": 1}}, "HSE06-D3(BJ) against r²SCAN+rVV10": {"on_each_member's_sign": {"agree": 2, "disagree": 0}, "on_each_pair's_order": {"agree": 0, "disagree": 0, "too_close_to_tell": 1}, "mean_difference": 0.17, "mean_absolute_difference_as_percent_of_the_mean_size": 21.8, "mean_absolute_difference_in_changes_between_members_as_percent_of_their_mean_size": null}, "rev-vdW-DF2 against r²SCAN+rVV10": {"on_each_member's_sign": {"agree": 2, "disagree": 0}, "on_each_pair's_order": {"agree": 0, "disagree": 0, "too_close_to_tell": 1}, "mean_difference": 0.02, "mean_absolute_difference_as_percent_of_the_mean_size": 2.6, "mean_absolute_difference_in_changes_between_members_as_percent_of_their_mean_size": null}, "RPBE against r²SCAN+rVV10": {"on_each_member's_sign": {"agree": 2, "disagree": 0}, "on_each_pair's_order": {"agree": 0, "disagree": 0, "too_close_to_tell": 1}, "mean_difference": 0.105, "mean_absolute_difference_as_percent_of_the_mean_size": 13.5, "mean_absolute_difference_in_changes_between_members_as_percent_of_their_mean_size": null}}}, {"quantity": "the saddle's energy from the gas, in eV", "methods_and_checks": ["Plane-wave PAW DFT on slabs in the DFT code, with no zero-point terms. A learned potential proposed the structures, r²SCAN+rVV10 converged them, and any other method is a single point on those. This sort of step missed our check against measurements. Against 3 measured activation energies of hydrides' and HCl's sticking on Si(001) and Ge(001), with zero-point terms added and the lowest of our mechanisms for each, r²SCAN+rVV10 was off by 0.33 eV on average (98% of their mean size), and too low in each. On the same structures the error was 0.26 eV (77%) in HSE06-D3(BJ), 0.21 eV (62%) in rev-vdW-DF2, 0.19 eV (57%) in RPBE. An apparent activation energy of sticking is only a rough measure of the saddle's energy from the gas. RPBE has no dispersion term, so can put a state that dispersion binds, as it does a large adsorbed molecule, far too high. The methods' agreement is therefore also counted without it."], "members": [{"member": "at neighbouring atoms of two dimers in one row (bare Ge and bare Ge)", "r²SCAN+rVV10": 0.13, "HSE06-D3(BJ)": 0.39, "rev-vdW-DF2": 0.29, "RPBE": 0.67}, {"member": "at the two atoms of one dimer (bare Ge and bare Ge)", "r²SCAN+rVV10": 0.14, "HSE06-D3(BJ)": 0.37, "rev-vdW-DF2": 0.35, "RPBE": 0.72}], "agreement": {"margin": 0.03, "all methods but RPBE": {"on_each_member's_sign": {"agree": 2, "disagree": 0}, "on_each_pair's_order": {"agree": 0, "disagree": 0, "too_close_to_tell": 1}}, "all methods": {"on_each_member's_sign": {"agree": 2, "disagree": 0}, "on_each_pair's_order": {"agree": 0, "disagree": 0, "too_close_to_tell": 1}}, "HSE06-D3(BJ) against r²SCAN+rVV10": {"on_each_member's_sign": {"agree": 2, "disagree": 0}, "on_each_pair's_order": {"agree": 0, "disagree": 0, "too_close_to_tell": 1}, "mean_difference": 0.245, "mean_absolute_difference_as_percent_of_the_mean_size": 181.5, "mean_absolute_difference_in_changes_between_members_as_percent_of_their_mean_size": null}, "rev-vdW-DF2 against r²SCAN+rVV10": {"on_each_member's_sign": {"agree": 2, "disagree": 0}, "on_each_pair's_order": {"agree": 0, "disagree": 0, "too_close_to_tell": 1}, "mean_difference": 0.185, "mean_absolute_difference_as_percent_of_the_mean_size": 137.0, "mean_absolute_difference_in_changes_between_members_as_percent_of_their_mean_size": null}, "RPBE against r²SCAN+rVV10": {"on_each_member's_sign": {"agree": 2, "disagree": 0}, "on_each_pair's_order": {"agree": 0, "disagree": 0, "too_close_to_tell": 1}, "mean_difference": 0.56, "mean_absolute_difference_as_percent_of_the_mean_size": 414.8, "mean_absolute_difference_in_changes_between_members_as_percent_of_their_mean_size": null}}}, {"quantity": "the adsorption energy, in eV", "methods_and_checks": ["Plane-wave PAW DFT on slabs in the DFT code, with no zero-point terms. A learned potential proposed the structures, r²SCAN+rVV10 converged them, and any other method is a single point on those. This sort of step missed our check against measurements. Against 3 measured activation energies of hydrides' and HCl's sticking on Si(001) and Ge(001), with zero-point terms added and the lowest of our mechanisms for each, r²SCAN+rVV10 was off by 0.33 eV on average (98% of their mean size), and too low in each. On the same structures the error was 0.26 eV (77%) in HSE06-D3(BJ), 0.21 eV (62%) in rev-vdW-DF2, 0.19 eV (57%) in RPBE. An apparent activation energy of sticking is only a rough measure of the saddle's energy from the gas. RPBE has no dispersion term, so can put a state that dispersion binds, as it does a large adsorbed molecule, far too high. The methods' agreement is therefore also counted without it."], "members": [{"member": "at neighbouring atoms of two dimers in one row (bare Ge and bare Ge)", "r²SCAN+rVV10": -0.65, "HSE06-D3(BJ)": -0.57, "rev-vdW-DF2": -0.48, "RPBE": -0.19}, {"member": "at the two atoms of one dimer (bare Ge and bare Ge)", "r²SCAN+rVV10": -0.65, "HSE06-D3(BJ)": -0.57, "rev-vdW-DF2": -0.48, "RPBE": -0.19}], "agreement": {"margin": 0.03, "all methods but RPBE": {"on_each_member's_sign": {"agree": 2, "disagree": 0}, "on_each_pair's_order": {"agree": 0, "disagree": 0, "too_close_to_tell": 1}}, "all methods": {"on_each_member's_sign": {"agree": 2, "disagree": 0}, "on_each_pair's_order": {"agree": 0, "disagree": 0, "too_close_to_tell": 1}}, "HSE06-D3(BJ) against r²SCAN+rVV10": {"on_each_member's_sign": {"agree": 2, "disagree": 0}, "on_each_pair's_order": {"agree": 0, "disagree": 0, "too_close_to_tell": 1}, "mean_difference": 0.08, "mean_absolute_difference_as_percent_of_the_mean_size": 12.3, "mean_absolute_difference_in_changes_between_members_as_percent_of_their_mean_size": null}, "rev-vdW-DF2 against r²SCAN+rVV10": {"on_each_member's_sign": {"agree": 2, "disagree": 0}, "on_each_pair's_order": {"agree": 0, "disagree": 0, "too_close_to_tell": 1}, "mean_difference": 0.17, "mean_absolute_difference_as_percent_of_the_mean_size": 26.2, "mean_absolute_difference_in_changes_between_members_as_percent_of_their_mean_size": null}, "RPBE against r²SCAN+rVV10": {"on_each_member's_sign": {"agree": 2, "disagree": 0}, "on_each_pair's_order": {"agree": 0, "disagree": 0, "too_close_to_tell": 1}, "mean_difference": 0.46, "mean_absolute_difference_as_percent_of_the_mean_size": 70.8, "mean_absolute_difference_in_changes_between_members_as_percent_of_their_mean_size": null}}}, {"quantity": "the reaction energy, in eV", "methods_and_checks": ["Plane-wave PAW DFT on slabs in the DFT code, with no zero-point terms. A learned potential proposed the structures, r²SCAN+rVV10 converged them, and any other method is a single point on those. This sort of step missed our check against measurements. Against 3 measured activation energies of hydrides' and HCl's sticking on Si(001) and Ge(001), with zero-point terms added and the lowest of our mechanisms for each, r²SCAN+rVV10 was off by 0.33 eV on average (98% of their mean size), and too low in each. On the same structures the error was 0.26 eV (77%) in HSE06-D3(BJ), 0.21 eV (62%) in rev-vdW-DF2, 0.19 eV (57%) in RPBE. An apparent activation energy of sticking is only a rough measure of the saddle's energy from the gas. RPBE has no dispersion term, so can put a state that dispersion binds, as it does a large adsorbed molecule, far too high. The methods' agreement is therefore also counted without it."], "members": [{"member": "at neighbouring atoms of two dimers in one row (bare Ge and bare Ge)", "r²SCAN+rVV10": -1.07, "HSE06-D3(BJ)": -0.88, "rev-vdW-DF2": -0.72, "RPBE": -0.43}, {"member": "at the two atoms of one dimer (bare Ge and bare Ge)", "r²SCAN+rVV10": -1.27, "HSE06-D3(BJ)": -1.1, "rev-vdW-DF2": -0.89, "RPBE": -0.62}], "agreement": {"margin": 0.03, "all methods but RPBE": {"on_each_member's_sign": {"agree": 2, "disagree": 0}, "on_each_pair's_order": {"agree": 1, "disagree": 0}}, "all methods": {"on_each_member's_sign": {"agree": 2, "disagree": 0}, "on_each_pair's_order": {"agree": 1, "disagree": 0}}, "HSE06-D3(BJ) against r²SCAN+rVV10": {"on_each_member's_sign": {"agree": 2, "disagree": 0}, "on_each_pair's_order": {"agree": 1, "disagree": 0}, "mean_difference": 0.18, "mean_absolute_difference_as_percent_of_the_mean_size": 15.4, "mean_absolute_difference_in_changes_between_members_as_percent_of_their_mean_size": 10.0}, "rev-vdW-DF2 against r²SCAN+rVV10": {"on_each_member's_sign": {"agree": 2, "disagree": 0}, "on_each_pair's_order": {"agree": 1, "disagree": 0}, "mean_difference": 0.365, "mean_absolute_difference_as_percent_of_the_mean_size": 31.2, "mean_absolute_difference_in_changes_between_members_as_percent_of_their_mean_size": 15.0}, "RPBE against r²SCAN+rVV10": {"on_each_member's_sign": {"agree": 2, "disagree": 0}, "on_each_pair's_order": {"agree": 1, "disagree": 0}, "mean_difference": 0.645, "mean_absolute_difference_as_percent_of_the_mean_size": 55.1, "mean_absolute_difference_in_changes_between_members_as_percent_of_their_mean_size": 5.0}}}]}